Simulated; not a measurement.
{"formula": "Ti3Ta2B6", "space_group": "Cmmm", "property": "electric field gradients and quadrupole couplings", "method": {"name": "r²SCAN", "program": "dft", "known_error": "In our tests on 74 crystals, 83 quadrupole couplings of various elements lay typically 10% from the measured ones, and within 25% four times in five, though small ones can be far off."}, "notes": ["The gradients are for atoms at rest. Vzz is the tensor's principal value of largest size. A coupling is the size of eQVzz/h, for the isotope's tabulated quadrupole moment Q (Stone, IAEA, INDC(NDS)-0833, 2021). A site's number counts its element's sites in the structure's order.", "Spin–orbit coupling is left out, which can move the gradients at and beside Ta. In our tests it moved some heavy elements' by next to nothing, and Bi's in Bi₂Se₃ by over half."], "caution": "Some of these results are doubtful; see the notes after them.", "structure": {"cell": {"a": 3.067, "b": 22.471, "c": 3.267}, "sites": [["Ti", "2a", 0, 0, 0], ["Ti", "4i", 0, 0.3873, 0], ["Ta", "4j", 0, 0.1926, 0.5], ["B", "4i", 0, 0.2726, 0], ["B", "4j", 0, 0.0802, 0.5], ["B", "4j", 0, 0.461, 0.5]], "relaxed_in": "r²SCAN", "starting_structure": "a calculated one from the Open Quantum Materials Database"}, "values": {"sites": {"Ti1": {"Vzz_1e21_V_per_m2": 2.28, "asymmetry": 0.53, "isotope": "49Ti", "quadrupole_coupling_size_MHz": 13.6, "highest_NQR_line_MHz": 2.83}, "Ti2": {"Vzz_1e21_V_per_m2": -1.4, "asymmetry": 0.75, "isotope": "49Ti", "quadrupole_coupling_size_MHz": 8.39, "highest_NQR_line_MHz": 1.69}, "Ta": {"Vzz_1e21_V_per_m2": 9.1, "asymmetry": 0.93, "isotope": "181Ta", "quadrupole_coupling_size_MHz": 698, "highest_NQR_line_MHz": 136}, "B1": {"Vzz_1e21_V_per_m2": -0.28, "asymmetry": 0.21, "Vzz_axis": "along c", "isotope": "11B", "quadrupole_coupling_size_MHz": 0.278, "highest_NQR_line_MHz": 0.14}, "B2": {"Vzz_1e21_V_per_m2": -0.1, "asymmetry": 0.32, "Vzz_axis": "along a", "isotope": "11B", "quadrupole_coupling_size_MHz": 0.103, "highest_NQR_line_MHz": 0.052}, "B3": {"Vzz_1e21_V_per_m2": -0.25, "asymmetry": 0.53, "Vzz_axis": "along b (towards a neighbouring B)", "isotope": "11B", "quadrupole_coupling_size_MHz": 0.246, "highest_NQR_line_MHz": 0.129}}}, "ground_state": {"method": "r²SCAN", "program": "dft", "energy_above_hull_meV_per_atom": 2, "magnetic_order": "none"}, "notes_on_the_results": {"notes": ["By Löwdin's projections, B1's p orbital along the axis of Vzz holds 0.95 electrons, and the two across it 0.88 each on average; B2's p orbital along the axis of Vzz holds 0.86 electrons, and the two across it 0.94 each on average; B3's p orbital along the axis of Vzz holds 0.88 electrons, and the two across it 0.90 each on average. These counts move charge from anions to cations, so they compare only between sites with like neighbours, and to about 0.03 electron. In our tests an imbalance of under 0.2 electron followed the gradient poorly.", "At Ti1, Ti2 and Ta, a coarser mesh of k-points may change the gradient by up to a quarter, or by 0.04 × 10²¹ V/m² where it is small.", "Where the asymmetry is near 1, Vzz's sign and axis say little."]}, "run_times": {"this_property": ["r²SCAN single point with electric field gradients, 2 runs (11 atoms): 7 s (960 k-points) and 13 s (2,375 k-points) on 16 vCPUs (AMD EPYC).", "r²SCAN single point (11 atoms, 960 k-points): 9 s on 16 vCPUs (AMD EPYC).", "Together these used 7.7 vCPU-minutes."]}}